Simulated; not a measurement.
{"formula": "SiTe", "space_group": "Cmc2_1", "property": "shifts of the vibrations at Γ with pressure", "method": {"name": "harmonic modes at Γ, from force constants by displacements in r²SCAN+rVV10, in cells with 2% less and more volume, with the shape and atoms relaxed", "program": "The DFT code, with our own scripts for the modes and their slopes", "known_error": "In our tests on 14 insulators without moments, half of 62 measured slopes, all under 10 cm⁻¹ per GPa, were met within 0.4, and nine in ten within 1.1."}, "notes": ["A Grüneisen parameter is −d ln ν/d ln V, and a slope is that times the frequency over the bulk modulus, both at zero pressure and 0 K.", "In our tests, two codes' Grüneisen parameters differed by up to 0.15 for lines above 170 cm⁻¹, and mostly by up to 0.4 for those from 90 to 150, and none under 90 was compared. For a line near 90 cm⁻¹ that pressure softens fast, they were −5.9 and −4.4.", "Polar modes are taken at their transverse frequencies.", "The values leave out spin–orbit coupling.", "The remaining notes are on the crystal's structure and ground state.", "Without spin–orbit coupling, a narrow gap in r²SCAN+rVV10 of a compound of Sb, Te, Hg or Tl can be too wide as well as too narrow."], "structure": {"cell": {"a": 3.839, "b": 14.692, "c": 4.066}, "sites": [["Si", "4a", 0, 0.0414, 0], ["Te", "4a", 0, 0.3496, 0.3936]], "relaxed_in": "r²SCAN+rVV10", "starting_structure": "a calculated one from the Alexandria database"}, "values": {"highest_mode_slope_cm-1_per_GPa": 13.8, "highest_mode_gruneisen_parameter": 0.62, "least_gruneisen_parameter_of_modes_from_50_cm-1": -0.03, "modes": [{"frequency_cm-1": 58, "symmetry": "B2", "allowed_in": "Raman and infrared", "gruneisen_parameter": 1.6, "slope_cm-1_per_GPa": 3.9, "kinetic_energy_and_motion": "Te 99%"}, {"frequency_cm-1": 69, "symmetry": "A1", "allowed_in": "Raman and infrared", "gruneisen_parameter": 1.1, "slope_cm-1_per_GPa": 3.3, "kinetic_energy_and_motion": "Si 52%, Te 48%"}, {"frequency_cm-1": 88, "symmetry": "A2", "allowed_in": "Raman", "gruneisen_parameter": 0.1, "slope_cm-1_per_GPa": 0.6, "kinetic_energy_and_motion": "Te 87%"}, {"frequency_cm-1": 135, "symmetry": "A1", "allowed_in": "Raman and infrared", "gruneisen_parameter": 0.8, "slope_cm-1_per_GPa": 4.7, "kinetic_energy_and_motion": "Te 66%, Si 34%"}, {"frequency_cm-1": 306, "symmetry": "B1", "allowed_in": "Raman and infrared", "gruneisen_parameter": 0.21, "slope_cm-1_per_GPa": 2.8, "kinetic_energy_and_motion": "Si 82%, Te 18%"}, {"frequency_cm-1": 312, "symmetry": "A2", "allowed_in": "Raman", "gruneisen_parameter": 0.08, "slope_cm-1_per_GPa": 1.0, "kinetic_energy_and_motion": "Si 87%"}, {"frequency_cm-1": 340, "symmetry": "B2", "allowed_in": "Raman and infrared", "gruneisen_parameter": -0.03, "slope_cm-1_per_GPa": -0.5, "kinetic_energy_and_motion": "Si 82%, Te 18%"}, {"frequency_cm-1": 440, "symmetry": "A1", "allowed_in": "Raman and infrared", "gruneisen_parameter": 0.15, "slope_cm-1_per_GPa": 2.8, "kinetic_energy_and_motion": "Si 96%"}, {"frequency_cm-1": 508, "symmetry": "B2", "allowed_in": "Raman and infrared", "gruneisen_parameter": 0.62, "slope_cm-1_per_GPa": 13.8, "kinetic_energy_and_motion": "Si 99%; stretches Si–Si"}], "bulk_modulus_GPa": 23, "percent_change_of_axes_for_1_percent_of_volume": {"a": 0.05, "b": 0.77, "c": 0.18}}, "ground_state": {"method": "r²SCAN+rVV10", "program": "dft", "energy_above_hull_meV_per_atom": 58, "magnetic_order": "none"}, "notes_on_the_results": {"notes": ["A separate calculation of its harmonic spectrum, by frozen waves, found no imaginary mode at its own wavevectors."]}, "run_times": {"this_property": ["r²SCAN+rVV10 relaxation in a fixed cell, 6 runs (4 atoms, 336 k-points): from 12 s (1 step) to 24 s (4 steps) on 4 vCPUs (AMD EPYC), summing to 1.7 min.", "r²SCAN+rVV10 finite-difference Γ-point phonons with their ground state, 4 runs (4 atoms): from 33 s (336 k-points) to 68 s (1,280 k-points) on 16 vCPUs (AMD EPYC), summing to 3.7 min.", "Together these used 66 vCPU-minutes."]}}